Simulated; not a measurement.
{"formula": "NH4CaCl3", "space_group": "Pmc2_1", "property": "refractive index and optical absorption", "method": {"name": "r²SCAN by independent particles, moved to HSE06's gap, without excitons, local fields, phonons or spin–orbit coupling", "program": "dft", "known_error": "In our tests on 54 crystals with direct gaps over 1.2 eV, it missed the refractive index measured below the gap by 3% on average, while Abbe numbers were about a quarter too high, and absorption near the edge was often only half the measured."}, "notes": ["The onsets rest on HSE06's gap, which is too narrow in such halides, and leave out excitons, which lower a real edge and so take back part of that error. In our tests on five, that gap lay from 1.5 eV under the measured edge of absorption to 0.3 above it.", "The remaining notes are on the crystal's structure and ground state.", "The gap in r²SCAN is typically 20 to 30% too narrow, by our tests."], "structure": {"cell": {"a": 5.451, "b": 7.391, "c": 7.371}, "sites": [["Ca", "2a", 0, 0.2504, 0], ["N", "2b", 0.5, 0.2745, 0.4932], ["H", "2b", 0.5, 0.2578, 0.3549], ["H", "2b", 0.5, 0.4111, 0.5185], ["H", "4c", 0.3444, 0.217, 0.5473], ["Cl", "2a", 0, 0.0764, 0.6729], ["Cl", "2a", 0, 0.4381, 0.3125], ["Cl", "2b", 0.5, 0.258, 0.021]], "relaxed_in": "r²SCAN", "starting_structure": "a calculated one from the Alexandria database"}, "values": {"refractive_index_at_long_wavelengths": 1.63, "electronic_permittivity": 2.65, "refractive_index_at_589_nm": 1.65, "refractive_index_at_589_nm_by_polarisation": {"along a": 1.65, "along b": 1.65, "along c": 1.64}, "birefringence_at_long_wavelengths": 0.003, "birefringence_at_589_nm": 0.003, "abbe_number": 47, "onset_of_direct_absorption_at_1_per_μm_eV": 6.58, "onset_above_band_gap_eV": 0.14, "onset_of_direct_absorption_at_10_per_μm_eV": 7.37, "direct_absorption_at_589_nm_per_μm": 0, "efficiency_of_an_ideal_solar_cell_0.5_μm_thick_by_direct_absorption_percent": 0.0}, "ground_state": {"method": "r²SCAN", "program": "dft", "energy_above_hull_meV_per_atom": 0, "magnetic_order": "none"}, "notes_on_the_results": {"notes": ["Every transition is moved up by 0.74 eV, which makes the least direct gap 6.44 eV, as in HSE06. That is also its band gap.", "The transition across r²SCAN's least direct gap, at Γ, is weak: its Kane energy 2|p|²/m is 0.97 eV, as a mean over polarisations (0.00 along a, 0.00 along b and 2.9 along c). The first transition at that point whose mean Kane energy is 1 eV or more lies 0.09 eV higher.", "Some polarisation reaches 1 per μm at 6.49 eV, and at 6.70 eV all of them do, a spread of 0.21 eV. By axis, it is first reached at 6.70 eV along a, 6.56 eV along b and 6.49 eV along c.", "Up to 13 eV, the mean ε₂, smoothed by 0.1 eV, has peaks of 3.5 at 8.2 eV, 3.7 at 10.2 eV and 2.5 at 12.7 eV."]}, "run_times": {"this_property": ["HSE06 single point (18 atoms, 16 k-points): 8 s on 16 vCPUs (AMD EPYC).", "r²SCAN single point with independent-particle optics (18 atoms, 54 k-points, 115 bands, k·p interpolation between the k-points): 55 s on 4 vCPUs (Intel Xeon).", "r²SCAN single point with independent-particle optics (18 atoms, 54 k-points, 1 k-point for the optics, 51 empty bands): 22 s on 4 vCPUs (Intel Xeon).", "Together these used 7.3 vCPU-minutes."]}}